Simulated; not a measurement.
{"formula": "Na2CoGeO4", "space_group": "Pc", "property": "electronic permittivity and Born charges", "method": {"name": "HSE06 perturbation theory, with the ions held, on the structure from r²SCAN+U (U = 2.3 eV on Co), in its magnetic order", "program": "dft", "known_error": "In our tests of HSE06 on 15 magnetic insulators, beside four in which it gave no value or didn't finish, the electronic permittivity was typically 6% from the measured one, and no crystal's mean error was much over 10%, except in two compounds of Eu, whose values were 20 and 51% too high."}, "notes": ["The indices and the reflectance, at normal incidence, hold well below the gap and above the vibrations, and the polarisability is by Clausius and Mossotti's relation. A single permittivity is a mean over directions, and the single index and the reflectance follow from the mean electronic permittivity. The principal indices are listed lowest first, and the birefringence is their spread.", "Tensors have x along a and y in the plane of a and b, and a Born tensor is that of the atom at its site's listed position, with a row for each direction of the field. An element's sites are numbered in the structure's order.", "The structure's stability wasn't tested in HSE06.", "The remaining notes are on the crystal's structure and ground state.", "In our tests on oxides, the gap in r²SCAN with a U missed measured ones by 0.5 eV on average, and was about as often too wide as too narrow.", "r²SCAN+U can choose the wrong magnetic order, or give one to a crystal that really has none."], "caution": "The crystal's structure or ground state is in some doubt; see the notes after the results.", "values": {"electronic_permittivity": 2.81, "refractive_index": 1.68, "principal_refractive_indices": [1.664, 1.68, 1.688], "birefringence": 0.024, "reflectance_below_the_gap": 0.064, "electronic_polarisability_Å3_per_formula_unit": 9.61, "electronic_permittivity_tensor": [[2.82, 0, -0.01], [0, 2.85, 0], [-0.01, 0, 2.77]], "born_charges_e": [{"site": "Na1", "mean": 1.07, "tensor": [[1.09, 0.03, -0.03], [0, 1.03, -0.03], [0.01, 0.01, 1.11]]}, {"site": "Na2", "mean": 1.05, "tensor": [[1.06, -0.01, 0.04], [-0.01, 1.04, -0.04], [-0.02, 0.02, 1.04]]}, {"site": "Co", "mean": 2.05, "tensor": [[2.05, 0.11, -0.23], [-0.02, 2.13, 0.19], [0.18, -0.19, 1.95]]}, {"site": "Ge", "mean": 3.04, "tensor": [[3.05, -0.12, 0.32], [0.07, 3.09, 0.33], [-0.34, -0.27, 2.98]]}, {"site": "O1", "mean": -1.8, "tensor": [[-2.18, 0.21, -0.58], [0.13, -1.37, 0.13], [-0.45, 0.3, -1.85]]}, {"site": "O2", "mean": -1.81, "tensor": [[-1.35, 0.08, -0.1], [0.12, -2.39, -0.41], [-0.02, -0.52, -1.68]]}, {"site": "O3", "mean": -1.81, "tensor": [[-1.37, 0.03, 0.14], [-0.02, -2.23, -0.56], [0.17, -0.54, -1.83]]}, {"site": "O4", "mean": -1.79, "tensor": [[-2.35, -0.16, 0.44], [-0.13, -1.3, 0.06], [0.47, 0.23, -1.71]]}]}, "structure": {"cell": {"a": 5.318, "b": 5.614, "c": 8.913, "beta": 126.6}, "sites": [["Na", "2a", 0, 0.1773, 0], ["Na", "2a", 0.2577, 0.3216, 0.7552], ["Co", "2a", 0.7618, 0.3154, 0.2482], ["Ge", "2a", 0.5208, 0.1834, 0.5024], ["O", "2a", 0.1774, 0.2947, 0.2971], ["O", "2a", 0.4613, 0.1194, 0.0269], ["O", "2a", 0.6357, 0.3431, 0.7049], ["O", "2a", 0.825, 0.2059, 0.4776]], "relaxed_in": "r²SCAN+U (U = 2.3 eV on Co)", "starting_structure": "a measured one from the Crystallography Open Database"}, "ground_state": {"method": "r²SCAN+U", "program": "dft", "energy_above_hull_meV_per_atom": 0, "magnetic_order": "ferromagnetic", "kind_of_order_is_decided_in_this_method": false}, "notes_on_the_results": {"notes": ["The remaining notes are on the crystal's structure and ground state.", "The magnetic order is undecided, since the lowest states are too close to rank with confidence.", "The gap depends on the order: in r²SCAN+U and on the same k-points, another state, with opposed spins and no net moment, has a gap that is 0.16 eV wider."]}, "run_times": {"this_property": ["HSE06 single point (16 atoms, 24 k-points, spin-polarised): 3.6 min on 16 vCPUs (AMD EPYC).", "HSE06 DFPT permittivity and Born charges with their ground state (16 atoms, 24 k-points, spin-polarised): 16 min on 32 vCPUs (AMD EPYC).", "Together these used 9.6 vCPU-hours."]}}